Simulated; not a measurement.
{"material": "amorphous SiO₂/largely crystalline HfO₂ with an oxide layer of 75% Sr and 25% Ge", "family": "dipole layers between amorphous silica and largely crystalline hafnia", "design": {"dopant": "Ge", "codopant": "Sr", "share": 75}, "added_cations_1e14_per_cm2": {"Ge": 1.81, "Sr": 5.44}, "method": "Learned potentials made this structure. NEP89 quenched the two films, and PET-MAD relaxed them, and then, with every mass set to 25 u, melted the middle of the stack at 5000 K, held it at 3200 K for 4.5 ps, cooled it to 1400 K in 9 ps and then to 100 K, and relaxed it. r²SCAN at 500 eV (PAW, Γ point, dipole correction) then relaxed it for up to 12 steps, towards 0.12 eV/Å. Atoms tagged 0 stayed where the potentials put them, and those tagged 2 moved as one body. The undoped stacks' and crystalline oxides' values were calculated beforehand in the DFT code, with the same PAW files. A threshold shift is the vacuum step of a blank, which is the same stack with a layer of HfO₂, less this stack's.", "check_against_measurements": "This method missed its check: for six elements, differences between mean shifts were 0.32 V off, where 0.25 was allowed and predicting no change gives 0.44. That supports a large change's direction, and not its size. The other quantities are unchecked. No measured shift was compared for Ge. Measured with Sr alone, in other stacks: the most negative of five caps of unknown dose (Kirsch et al., Applied Physics Letters, 2008), whose shifts were 0.25 to 0.6 V in size (Sivasubramani et al., VLSI Symposium 2007).", "limits": "There is no silicon channel, gate metal or fixed charge, and the layer was put at the interface by hand. The potentials have no explicit long-range electrostatics. PET-MAD's energies favour large dipoles more than r²SCAN's do, so it probably exaggerates differences between layers. The slab's free faces can set its gap. The melt's height is fixed by an assumed volume for each oxide, which the added thickness mostly repeats.", "note": "This is one small glass. Its step scatters from glass to glass by 0.6 to 1.2 V, depending on the layer, so only the mean of many is a prediction. A state's shares are as the DFT code divides it among the atoms, and another division would give other shares.", "zero_of_the_shifts": "The blank only adds HfO₂ to HfO₂, which should shift nothing, yet its vacuum step lies 0.26 ± 0.05 V from that of the stack with no layer, for an unknown cause. So the zero of these shifts is unsure by about that much, and those from the blank were mostly more negative than the measured ones.", "threshold_shift_of_all_cells_V": {"mean": -0.923, "standard_error": 0.083, "cells": 128, "mean_from_the_stack_with_no_layer": -0.659}, "r2SCAN": {"vacuum_step_hafnia_less_silica_eV": -1.169, "slab_gap_eV": 4.164, "highest_filled_state_shares": {"O": 0.93, "Si": 0.05, "Hf": 0.0, "Ge": 0.0, "Sr": 0.02}, "lowest_empty_state_shares": {"O": 0.56, "Si": 0.01, "Hf": 0.29, "Ge": 0.03, "Sr": 0.11}, "threshold_shift_V": -0.121, "largest_force_left_eV_per_angstrom": 0.117, "dopants": {"Ge": {"effective_coordination_number": 3.95, "oxygen_bond_angstrom": 1.767, "share_of_its_oxygens_on_Si": 0.12, "share_of_its_oxygens_on_Hf": 0.62}, "Sr": {"effective_coordination_number": 5.21, "oxygen_bond_angstrom": 2.521, "share_of_its_oxygens_on_Si": 0.59, "share_of_its_oxygens_on_Hf": 0.36}}, "Si_O_Si_bridges": 43, "oxygens_on_one_Si": 10, "O_O_bonds": 0}, "structure_from_the_learned_potentials": {"cell_angstrom": [10.5, 10.5, 29.0], "elements": "O Si O Si O O O Si Si Si Si O O O O O O O Si O O O O O O O O Si Si O O O Si Si Si Si O O O O O Si O Si Si O O Si O O O Si Si Si O O Si O O O O O O O O O O Si Si O O Si O O O Hf Hf O O O O Hf Hf O O Hf O O O Hf Hf O Hf O O O O O O Hf Hf Hf O Hf Hf O O O O O O O O O Hf Hf Hf O O O O Hf Hf O O O Hf O O Hf O Hf Hf O Hf O O O O Hf O O O O Ge Ge O O Sr Sr O O O Sr Sr O Sr O O Sr O O", "tags": "000111001000100001110011001000101100001100001110000111111100111110111110122111221122221221111121112222111211111111122221222222111121212122122222111111111111111111", "positions_angstrom": [[5.39, 8.342, 5.711], [2.246, 3.444, 5.795], [2.34, 6.485, 7.779], [2.562, 9.352, 11.163], [9.182, 5.279, 10.591], [6.138, 8.023, 12.834], [1.194, 2.421, 5.077], [0.856, 8.887, 6.293], [7.788, 4.543, 9.984], [4.861, 2.137, 6.409], [2.404, 6.354, 6.15], [0.125, 1.775, 7.402], [9.533, 9.347, 10.374], [1.341, 10.381, 5.856], [5.27, 7.155, 8.027], [6.27, 3.005, 6.421], [5.158, 4.375, 8.27], [3.4, 3.078, 10.138], [2.475, 1.829, 10.675], [4.314, 6.27, 12.192], [3.773, 2.955, 5.502], [7.704, 4.504, 8.305], [9.208, 9.229, 12.954], [3.196, 4.069, 13.067], [3.962, 6.274, 5.781], [1.108, 8.76, 7.891], [2.44, 8.265, 9.941], [6.443, 4.4, 7.274], [5.823, 9.786, 6.325], [7.312, 9.922, 5.736], [7.433, 0.406, 10.123], [1.628, 7.661, 5.555], [3.826, 5.499, 13.545], [7.046, 1.832, 10.826], [0.986, 2.712, 8.382], [5.941, 8.342, 8.882], [6.418, 5.698, 6.282], [5.719, 9.681, 7.953], [3.134, 0.359, 10.809], [1.128, 9.488, 11.881], [4.353, 1.982, 7.961], [0.433, 1.247, 5.899], [5.031, 0.62, 5.851], [8.786, 10.09, 6.288], [10.099, 10.028, 11.792], [5.297, 8.181, 10.352], [3.676, 8.822, 12.206], [1.553, 7.498, 8.792], [9.752, 8.802, 6.025], [9.444, 0.815, 5.437], [1.853, 4.984, 5.46], [1.674, 3.841, 12.575], [0.205, 5.101, 10.104], [4.871, 7.756, 11.888], [9.871, 1.06, 11.861], [1.769, 2.308, 12.049], [8.91, 9.692, 14.551], [5.816, 2.423, 9.995], [0.121, 3.906, 9.03], [8.699, 10.322, 7.904], [7.547, 8.377, 9.207], [6.722, 5.443, 10.694], [7.682, 8.831, 15.126], [0.461, 6.583, 9.51], [1.389, 1.659, 9.509], [2.088, 3.343, 7.394], [1.21, 4.79, 11.32], [8.345, 9.824, 9.375], [4.662, 3.059, 9.117], [8.142, 3.032, 10.579], [8.495, 0.741, 14.713], [5.295, 6.881, 6.425], [3.713, 9.252, 17.888], [7.788, 0.523, 23.919], [7.46, 9.273, 22.105], [4.835, 5.964, 19.793], [4.98, 9.328, 19.631], [0.73, 5.799, 18.329], [10.229, 0.528, 23.868], [4.931, 9.279, 21.909], [3.243, 5.536, 18.68], [1.821, 4.02, 18.405], [1.098, 4.023, 22.394], [2.537, 4.021, 23.921], [4.978, 7.527, 23.867], [8.934, 5.773, 23.494], [6.097, 5.922, 18.197], [7.788, 4.023, 23.923], [2.211, 2.273, 22.106], [9.835, 2.164, 19.708], [7.536, 7.456, 18.644], [2.023, 4.21, 16.406], [7.412, 4.051, 18.681], [6.137, 0.521, 20.226], [2.538, 0.522, 23.92], [8.928, 0.349, 19.422], [9.257, 8.385, 17.755], [0.828, 0.548, 20.291], [7.46, 2.274, 22.107], [3.682, 5.772, 23.495], [3.683, 9.271, 23.494], [6.348, 4.024, 22.395], [0.808, 2.186, 18.288], [9.925, 5.728, 19.854], [10.087, 9.289, 19.767], [2.21, 9.273, 22.106], [3.347, 2.733, 18.698], [3.689, 7.698, 19.878], [9.853, 6.486, 15.461], [0.804, 4.031, 20.231], [8.567, 5.694, 18.28], [5.863, 4.082, 20.232], [6.002, 2.631, 18.096], [6.386, 9.026, 18.144], [4.97, 2.137, 19.764], [1.097, 0.523, 22.395], [8.934, 2.273, 23.496], [10.229, 4.028, 23.864], [10.183, 2.28, 21.91], [8.71, 3.986, 20.226], [7.789, 7.523, 23.92], [1.098, 7.523, 22.392], [8.933, 9.273, 23.495], [2.538, 7.521, 23.918], [10.182, 9.282, 21.908], [10.182, 5.782, 21.909], [2.108, 7.432, 18.572], [0.609, 4.118, 13.782], [8.847, 7.574, 20.143], [1.148, 5.552, 15.264], [2.21, 5.771, 22.106], [2.139, 0.618, 18.521], [6.348, 7.523, 22.394], [2.74, 0.808, 16.576], [6.347, 0.522, 22.394], [6.177, 7.535, 20.265], [7.461, 5.772, 22.108], [10.229, 7.528, 23.865], [1.495, 7.413, 16.55], [3.683, 2.272, 23.496], [4.933, 2.278, 21.912], [4.978, 4.027, 23.867], [4.979, 0.524, 23.866], [4.932, 5.781, 21.91], [10.29, 7.944, 16.361], [4.043, 10.115, 16.321], [8.675, 2.671, 18.069], [1.144, 9.325, 18.44], [8.052, 7.287, 11.54], [5.909, 7.258, 15.409], [2.519, 6.302, 14.128], [3.682, 0.469, 19.794], [5.363, 0.766, 16.012], [8.945, 2.571, 13.231], [5.961, 10.346, 13.741], [4.895, 5.191, 14.697], [4.282, 3.004, 16.174], [4.309, 8.948, 15.107], [6.794, 1.652, 12.377], [7.565, 0.592, 17.228], [10.296, 9.375, 15.369], [0.9, 7.458, 20.237]]}, "structure_after_r2SCAN": {"cell_angstrom": [10.5, 10.5, 29.0], "elements": "O Si O Si O O O Si Si Si Si O O O O O O O Si O O O O O O O O Si Si O O O Si Si Si Si O O O O O Si O Si Si O O Si O O O Si Si Si O O Si O O O O O O O O O O Si Si O O Si O O O Hf Hf O O O O Hf Hf O O Hf O O O Hf Hf O Hf O O O O O O Hf Hf Hf O Hf Hf O O O O O O O O O Hf Hf Hf O O O O Hf Hf O O O Hf O O Hf O Hf Hf O Hf O O O O Hf O O O O Ge Ge O O Sr Sr O O O Sr Sr O Sr O O Sr O O", "tags": "000111001000100001110011001000101100001100001110000111111100111110111110122111221122221221111121112222111211111111122221222222111121212122122222111111111111111111", "positions_angstrom": [[5.39, 8.342, 5.711], [2.246, 3.444, 5.795], [2.34, 6.485, 7.779], [2.554, 9.336, 11.172], [9.222, 5.253, 10.629], [6.158, 8.058, 12.805], [1.194, 2.421, 5.077], [0.856, 8.887, 6.293], [7.829, 4.535, 9.972], [4.861, 2.137, 6.409], [2.404, 6.354, 6.15], [0.125, 1.775, 7.402], [9.557, 9.313, 10.339], [1.341, 10.381, 5.856], [5.27, 7.155, 8.027], [6.27, 3.005, 6.421], [5.158, 4.375, 8.27], [3.455, 3.052, 10.164], [2.493, 1.829, 10.684], [4.394, 6.269, 12.068], [3.773, 2.955, 5.502], [7.704, 4.504, 8.305], [9.182, 9.276, 12.898], [3.299, 4.096, 13.006], [3.962, 6.274, 5.781], [1.108, 8.76, 7.891], [2.435, 8.254, 9.945], [6.443, 4.4, 7.274], [5.823, 9.786, 6.325], [7.312, 9.922, 5.736], [7.452, 0.367, 10.157], [1.628, 7.661, 5.555], [3.988, 5.51, 13.447], [7.107, 1.838, 10.796], [0.986, 2.712, 8.382], [5.941, 8.342, 8.882], [6.418, 5.698, 6.282], [5.719, 9.681, 7.953], [3.118, 0.345, 10.832], [1.119, 9.461, 11.886], [4.353, 1.982, 7.961], [0.433, 1.247, 5.899], [5.031, 0.62, 5.851], [8.786, 10.09, 6.288], [10.107, 10.032, 11.741], [5.285, 8.257, 10.338], [3.654, 8.788, 12.213], [1.553, 7.498, 8.792], [9.752, 8.802, 6.025], [9.444, 0.815, 5.437], [1.853, 4.984, 5.46], [1.767, 3.904, 12.528], [0.231, 5.109, 10.091], [4.89, 7.79, 11.862], [9.907, 1.069, 11.762], [1.792, 2.352, 12.051], [8.978, 9.751, 14.499], [5.871, 2.396, 9.949], [0.121, 3.906, 9.03], [8.699, 10.322, 7.904], [7.549, 8.359, 9.199], [6.764, 5.435, 10.688], [7.78, 8.879, 15.115], [0.436, 6.592, 9.482], [1.419, 1.676, 9.508], [2.088, 3.343, 7.394], [1.309, 4.83, 11.252], [8.353, 9.803, 9.366], [4.693, 3.046, 9.117], [8.208, 3.012, 10.495], [8.558, 0.801, 14.64], [5.295, 6.881, 6.425], [3.907, 9.402, 17.785], [7.991, 0.707, 23.793], [7.663, 9.457, 21.979], [5.041, 6.141, 19.662], [5.178, 9.504, 19.517], [0.923, 5.966, 18.196], [10.432, 0.712, 23.742], [5.134, 9.463, 21.783], [3.444, 5.702, 18.568], [2.025, 4.193, 18.298], [1.301, 4.207, 22.268], [2.74, 4.205, 23.794], [5.182, 7.711, 23.741], [9.137, 5.957, 23.368], [6.276, 6.126, 18.043], [7.991, 4.207, 23.797], [2.414, 2.457, 21.98], [10.034, 2.345, 19.584], [7.736, 7.646, 18.52], [2.207, 4.339, 16.299], [7.619, 4.229, 18.558], [6.34, 0.709, 20.093], [2.741, 0.706, 23.794], [9.136, 0.527, 19.306], [9.48, 8.549, 17.654], [1.03, 0.737, 20.167], [7.663, 2.458, 21.981], [3.886, 5.956, 23.369], [3.886, 9.455, 23.368], [6.551, 4.208, 22.269], [0.998, 2.37, 18.17], [10.125, 5.913, 19.729], [10.287, 9.464, 19.646], [2.413, 9.457, 21.98], [3.535, 2.887, 18.588], [3.894, 7.862, 19.757], [10.012, 6.614, 15.363], [1.002, 4.213, 20.112], [8.758, 5.875, 18.167], [6.074, 4.262, 20.102], [6.191, 2.814, 17.963], [6.583, 9.217, 18.047], [5.173, 2.316, 19.642], [1.3, 0.707, 22.269], [9.137, 2.457, 23.37], [10.432, 4.212, 23.738], [10.386, 2.464, 21.784], [8.903, 4.161, 20.1], [7.992, 7.707, 23.794], [1.301, 7.707, 22.266], [9.136, 9.457, 23.369], [2.741, 7.705, 23.792], [10.385, 9.466, 21.782], [10.385, 5.966, 21.783], [2.314, 7.617, 18.456], [0.723, 4.252, 13.729], [9.042, 7.758, 20.027], [1.306, 5.674, 15.187], [2.413, 5.955, 21.98], [2.333, 0.811, 18.421], [6.551, 7.707, 22.268], [2.905, 0.974, 16.469], [6.55, 0.706, 22.268], [6.384, 7.702, 20.14], [7.664, 5.956, 21.982], [10.432, 7.712, 23.739], [1.683, 7.576, 16.427], [3.886, 2.456, 23.37], [5.136, 2.462, 21.786], [5.181, 4.211, 23.741], [5.182, 0.708, 23.74], [5.135, 5.965, 21.784], [10.469, 8.075, 16.247], [4.187, 10.266, 16.213], [8.874, 2.852, 17.937], [1.353, 9.502, 18.332], [8.081, 7.282, 11.546], [5.945, 7.346, 15.382], [2.742, 6.358, 14.096], [3.889, 0.641, 19.677], [5.525, 0.895, 15.905], [9.066, 2.616, 13.171], [6.112, 10.409, 13.675], [5.119, 5.21, 14.541], [4.455, 3.121, 16.05], [4.411, 9.086, 15.008], [6.874, 1.75, 12.358], [7.72, 0.77, 17.143], [10.418, 9.49, 15.232], [1.102, 7.631, 20.108]]}, "run_times": ["melt and quench of 2 cells with the learned potential PET-MAD, 64 runs (162 atoms): 2,434 to 6,188 s each on 4 vCPUs (AMD EPYC, Intel Xeon).", "r²SCAN relaxation, 128 runs (162 atoms): 106 to 1,242 s each on 16 vCPUs (AMD EPYC, Intel Xeon).", "HSE06 single point, 4 runs (162 atoms): 413 to 866 s each on 16 vCPUs (AMD EPYC, Intel Xeon)."]}